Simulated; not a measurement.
{"formula": "BaSr2Cd4", "space_group": "Immm", "property": "electric field gradients and quadrupole couplings", "method": {"name": "r²SCAN", "program": "dft", "known_error": "In our tests on 74 crystals, 83 quadrupole couplings of various elements lay typically 10% from the measured ones, and within 25% four times in five, though small ones can be far off."}, "notes": ["The gradients are for atoms at rest. Vzz is the tensor's principal value of largest size. A coupling is the size of eQVzz/h, for the isotope's tabulated quadrupole moment Q (Stone, IAEA, INDC(NDS)-0833, 2021). A site's number counts its element's sites in the structure's order."], "caution": "Some of these results are doubtful; see the notes after them.", "values": {"sites": {"Ba": {"Vzz_1e21_V_per_m2": -1.3, "asymmetry": 0.62, "Vzz_axis": "along b", "isotope": "137Ba", "quadrupole_coupling_size_MHz": 7.4, "highest_NQR_line_MHz": 3.93}, "Sr": {"Vzz_1e21_V_per_m2": 0.51, "asymmetry": 0.4, "isotope": "87Sr", "quadrupole_coupling_size_MHz": 3.72, "highest_NQR_line_MHz": 0.613}, "Cd1": {"Vzz_1e21_V_per_m2": 12.8, "asymmetry": 0.14}, "Cd2": {"Vzz_1e21_V_per_m2": 10.5, "asymmetry": 0.51}}}, "structure": {"cell": {"a": 4.413, "b": 5.089, "c": 21.591}, "sites": [["Ba", "2a", 0, 0, 0], ["Sr", "4j", 0.5, 0, 0.3113], ["Cd", "4i", 0, 0, 0.4322], ["Cd", "4j", 0.5, 0, 0.1413]], "relaxed_in": "r²SCAN", "starting_structure": "a calculated one from the Alexandria database"}, "ground_state": {"method": "r²SCAN", "program": "dft", "energy_above_hull_meV_per_atom": 23, "magnetic_order": "none"}, "notes_on_the_results": {"notes": ["At Sr, Cd1 and Cd2, a coarser mesh of k-points may change the gradient by up to a quarter, or by 0.04 × 10²¹ V/m² where it is small."]}, "run_times": {"this_property": ["r²SCAN single point with electric field gradients, 2 runs (7 atoms): 17 s (945 k-points) and 28 s (1,600 k-points) on 16 vCPUs (Intel Xeon)."]}}